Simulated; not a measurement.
{"material": "amorphous SiO₂/largely crystalline HfO₂ with an oxide layer of Ac, at 10.9×10¹⁴ cations/cm²", "family": "thinner and thicker dipole layers between amorphous silica and largely crystalline hafnia", "design": {"dopant": "Ac", "codopant": null, "share": 50, "cations": 12}, "added_cations_1e14_per_cm2": {"Ac": 10.88}, "method": "Learned potentials made this structure. NEP89 quenched the two films, and PET-MAD relaxed them, and then, with every mass set to 25 u, melted the middle of the stack at 5000 K, held it at 3200 K for 4.5 ps, cooled it to 1400 K in 9 ps and then to 100 K, and relaxed it. r²SCAN at 500 eV (PAW, Γ point, dipole correction) then relaxed it for up to 12 steps, towards 0.12 eV/Å. Atoms tagged 0 stayed where the potentials put them, and those tagged 2 moved as one body. The undoped stacks' and crystalline oxides' values were calculated beforehand in the DFT code, with the same PAW files. A threshold shift is the vacuum step of a blank, which is the same stack with a layer of HfO₂, less this stack's. The blank's layer has as many cations as this one. What HSE06 adds to the blank is taken from a blank with eight. No cell was tested for whether bonds still join the silica to the hafnia.", "check_against_measurements": "At this dose the method failed its check. With La, Al and Y, mean shifts from the blank were 0.37 V off, where predicting no shift gives 0.29, though the three came out in the measured order. From the stack with no layer, which wasn't the check's zero, they were 0.20 V off. The measured values were interpolated or scaled from other doses, and the other elements and quantities are unchecked at this one. No measured shift was compared for Ac.", "limits": "There is no silicon channel, gate metal or fixed charge, and the layer was put at the interface by hand. The potentials have no explicit long-range electrostatics. PET-MAD's energies favour large dipoles more than r²SCAN's do, so it probably exaggerates differences between layers. The slab's free faces can set its gap. The melt's height is fixed by an assumed volume for each oxide, which the added thickness mostly repeats.", "note": "This is one small glass. Its step scatters from glass to glass by 0.6 to 1.2 V, depending on the layer, so only the mean of many is a prediction. A state's shares are as the DFT code divides it among the atoms, and another division would give other shares.", "zero_of_the_shifts": "The blank only adds HfO₂ to HfO₂, which should shift nothing, yet its vacuum step lies 0.41 ± 0.05 V from that of the stack with no layer, for an unknown cause. So the zero of these shifts is unsure by about that much, and those from the blank were mostly more negative than the measured ones.", "threshold_shift_of_all_cells_V": {"mean": -0.761, "standard_error": 0.081, "cells": 127, "mean_from_the_stack_with_no_layer": -0.349}, "r2SCAN": {"vacuum_step_hafnia_less_silica_eV": -0.716, "slab_gap_eV": 4.203, "highest_filled_state_shares": {"O": 0.93, "Si": 0.0, "Hf": 0.02, "Ac": 0.05}, "lowest_empty_state_shares": {"O": 0.68, "Si": 0.1, "Hf": 0.07, "Ac": 0.15}, "threshold_shift_V": -1.329, "largest_force_left_eV_per_angstrom": 0.635, "dopants": {"Ac": {"effective_coordination_number": 5.76, "oxygen_bond_angstrom": 2.554, "share_of_its_oxygens_on_Si": 0.41, "share_of_its_oxygens_on_Hf": 0.49}}, "Si_O_Si_bridges": 41, "oxygens_on_one_Si": 14, "O_O_bonds": 0}, "structure_from_the_learned_potentials": {"cell_angstrom": [10.5, 10.5, 32.0], "elements": "O O O O Si O O Si O O O Si O O Si O O Si O O O O O O O O O O Si O Si O Si O O Si O Si O O O O Si O Si O O Si O O Si Si Si O O Si O O O O O Si Si O Si Si O Si Si Si O O O O O O O O O O Hf Hf Hf Hf Hf O Hf O O Hf Hf O O O O O O O O Hf O O O Hf Hf O Hf O O Hf Hf O Hf O O Hf O O O O O O Hf O O Hf Hf Hf O O Hf Hf Hf O Hf O O O O O O O O O O Ac O Ac Ac O Ac Ac O O O O O O O O O Ac Ac O O O O Ac Ac Ac Ac O O Ac", "tags": "010000101011000010001100101101100111011101101010101010001111111000110110212121212221211122121222221122121221111222212111122112112111222211111221111111111111111111111111111111", "positions_angstrom": [[1.927, 1.31, 7.84], [1.814, 7.586, 11.696], [3.949, 4.829, 6.069], [0.362, 1.265, 5.719], [1.901, 1.433, 6.207], [4.692, 8.739, 5.585], [2.441, 1.675, 14.363], [2.369, 4.428, 6.199], [6.104, 1.183, 12.003], [0.579, 6.617, 7.643], [2.043, 4.899, 12.278], [7.324, 3.883, 14.413], [9.398, 4.539, 7.42], [5.057, 4.369, 8.27], [8.849, 8.543, 6.265], [2.846, 0.21, 5.693], [5.245, 7.492, 15.144], [0.757, 1.27, 8.956], [10.086, 7.746, 5.543], [2.122, 8.178, 6.064], [7.293, 9.612, 14.195], [2.482, 3.629, 16.235], [7.41, 8.107, 5.632], [7.438, 3.297, 8.645], [5.966, 4.39, 10.709], [5.612, 6.641, 6.878], [4.889, 7.901, 9.725], [4.011, 6.192, 11.419], [5.364, 5.053, 6.839], [10.061, 3.689, 12.08], [7.005, 5.285, 11.562], [6.166, 9.104, 7.703], [8.04, 3.655, 7.168], [10.284, 8.981, 12.524], [0.287, 4.959, 9.8], [9.595, 9.042, 9.217], [9.86, 1.13, 8.152], [4.251, 8.119, 14.05], [8.363, 5.088, 10.737], [0.981, 2.215, 10.178], [2.357, 2.89, 5.645], [10.157, 7.759, 10.085], [1.62, 2.557, 15.418], [6.804, 4.389, 6.358], [9.953, 2.753, 13.394], [1.598, 4.3, 7.654], [4.799, 8.417, 12.481], [5.981, 8.136, 6.395], [5.077, 2.32, 9.709], [1.528, 5.65, 5.444], [4.998, 1.121, 10.878], [9.491, 1.085, 6.565], [6.006, 3.57, 9.318], [8.904, 10.156, 6.113], [3.611, 9.394, 7.891], [0.962, 7.053, 6.126], [6.998, 4.84, 13.102], [0.503, 10.078, 9.412], [8.399, 9.728, 10.013], [3.661, 9.543, 14.479], [10.118, 6.302, 12.17], [0.174, 7.738, 11.611], [5.083, 7.412, 11.235], [8.875, 8.168, 7.839], [4.966, 9.235, 8.782], [0.256, 5.11, 8.158], [6.58, 6.844, 11.505], [9.897, 5.016, 11.208], [3.306, 9.262, 6.291], [2.666, 6.352, 12.367], [5.15, 10.355, 9.896], [8.444, 2.309, 6.345], [2.588, 6.632, 26.494], [0.984, 0.49, 20.935], [2.584, 1.382, 26.497], [6.954, 9.177, 17.006], [6.086, 9.072, 26.552], [9.557, 0.341, 22.756], [4.333, 1.422, 24.542], [6.282, 8.246, 19.736], [9.586, 5.261, 25.022], [4.336, 2.675, 26.126], [0.837, 7.924, 26.124], [9.607, 4.296, 20.289], [7.835, 7.925, 26.124], [9.409, 5.721, 18.454], [0.975, 6.668, 22.38], [7.891, 1.285, 16.982], [7.835, 1.425, 24.542], [0.836, 2.674, 26.125], [0.842, 1.762, 22.5], [2.587, 9.072, 26.556], [8.248, 3.3, 19.227], [0.838, 4.146, 24.736], [0.832, 1.423, 24.54], [2.586, 3.823, 26.554], [9.585, 6.629, 26.494], [7.833, 6.674, 24.54], [4.449, 10.093, 21.14], [2.452, 9.466, 21.269], [6.084, 6.631, 26.494], [9.586, 3.82, 26.548], [4.118, 6.281, 20.528], [2.588, 0.011, 25.027], [9.623, 9.826, 20.764], [6.086, 1.382, 26.497], [6.086, 5.261, 25.023], [4.675, 0.476, 17.538], [9.608, 5.816, 22.841], [7.702, 6.622, 22.472], [4.273, 1.489, 22.187], [7.836, 9.397, 24.736], [6.086, 0.011, 25.027], [9.587, 9.069, 26.548], [6.087, 3.823, 26.551], [7.792, 1.667, 22.411], [4.334, 6.672, 24.537], [2.729, 7.935, 22.465], [5.93, 7.89, 22.599], [3.801, 1.931, 20.237], [6.064, 5.409, 22.895], [4.336, 4.145, 24.737], [4.336, 7.923, 26.124], [2.938, 6.612, 17.628], [9.717, 8.62, 16.477], [7.836, 2.675, 26.125], [6.4, 9.362, 21.409], [8.745, 9.953, 17.523], [4.336, 9.395, 24.738], [2.57, 5.447, 22.831], [7.714, 6.854, 19.021], [4.365, 6.573, 22.432], [9.588, 0.01, 25.025], [0.84, 9.397, 24.738], [2.586, 5.26, 25.024], [7.836, 4.147, 24.735], [6.204, 0.298, 22.931], [7.933, 5.7, 20.672], [6.08, 2.491, 21.702], [7.751, 0.417, 20.756], [9.588, 2.873, 21.897], [9.586, 1.378, 26.497], [0.835, 6.672, 24.54], [0.771, 1.676, 16.521], [0.565, 8.372, 21.159], [5.803, 0.638, 15.402], [10.325, 1.251, 12.982], [1.947, 0.03, 12.828], [2.948, 4.316, 20.166], [6.029, 3.185, 15.057], [1.907, 1.146, 18.584], [0.817, 7.329, 18.457], [0.597, 3.336, 19.238], [8.291, 8.45, 21.746], [6.513, 6.483, 17.514], [3.476, 1.359, 11.404], [8.948, 8.504, 19.128], [2.524, 2.76, 22.258], [3.121, 6.909, 13.83], [2.444, 9.249, 19.212], [2.565, 0.278, 22.887], [4.392, 5.047, 16.468], [6.026, 2.09, 19.049], [4.683, 3.869, 18.419], [0.337, 3.325, 14.628], [8.092, 4.823, 15.464], [0.78, 5.682, 20.608], [8.245, 10.488, 12.21], [4.665, 8.485, 18.01], [7.729, 7.54, 15.326], [9.342, 3.299, 17.107], [10.031, 0.232, 18.907], [8.37, 2.701, 13.869], [2.786, 3.594, 10.492]]}, "structure_after_r2SCAN": {"cell_angstrom": [10.5, 10.5, 32.0], "elements": "O O O O Si O O Si O O O Si O O Si O O Si O O O O O O O O O O Si O Si O Si O O Si O Si O O O O Si O Si O O Si O O Si Si Si O O Si O O O O O Si Si O Si Si O Si Si Si O O O O O O O O O O Hf Hf Hf Hf Hf O Hf O O Hf Hf O O O O O O O O Hf O O O Hf Hf O Hf O O Hf Hf O Hf O O Hf O O O O O O Hf O O Hf Hf Hf O O Hf Hf Hf O Hf O O O O O O O O O O Ac O Ac Ac O Ac Ac O O O O O O O O O Ac Ac O O O O Ac Ac Ac Ac O O Ac", "tags": "010000101011000010001100101101100111011101101010101010001111111000110110212121212221211122121222221122121221111222212111122112112111222211111221111111111111111111111111111111", "positions_angstrom": [[1.927, 1.31, 7.84], [1.822, 7.759, 11.766], [3.949, 4.829, 6.069], [0.362, 1.265, 5.719], [1.901, 1.433, 6.207], [4.692, 8.739, 5.585], [2.582, 2.372, 13.486], [2.369, 4.428, 6.199], [5.992, 1.228, 12.053], [0.579, 6.617, 7.643], [2.018, 5.158, 12.619], [7.467, 4.178, 14.306], [9.398, 4.539, 7.42], [5.057, 4.369, 8.27], [8.849, 8.543, 6.265], [2.846, 0.21, 5.693], [5.516, 7.718, 14.883], [0.757, 1.27, 8.956], [10.086, 7.746, 5.543], [2.122, 8.178, 6.064], [7.437, 9.774, 13.827], [2.612, 3.804, 15.903], [7.41, 8.107, 5.632], [7.438, 3.297, 8.645], [6.03, 4.442, 10.704], [5.612, 6.641, 6.878], [4.739, 7.912, 9.681], [4.022, 6.282, 11.551], [5.364, 5.053, 6.839], [10.075, 3.789, 11.916], [7.053, 5.456, 11.431], [6.166, 9.104, 7.703], [8.04, 3.655, 7.168], [10.221, 9.086, 12.449], [0.33, 5.044, 9.781], [9.63, 9.032, 9.17], [9.86, 1.13, 8.152], [4.441, 8.414, 13.941], [8.391, 5.275, 10.564], [0.954, 2.23, 10.165], [2.357, 2.89, 5.645], [10.231, 7.773, 10.038], [1.839, 2.854, 14.848], [6.804, 4.389, 6.358], [9.964, 2.922, 13.278], [1.598, 4.3, 7.654], [4.804, 8.63, 12.333], [5.981, 8.136, 6.395], [5.009, 2.362, 9.834], [1.528, 5.65, 5.444], [4.945, 1.029, 10.876], [9.491, 1.085, 6.565], [5.97, 3.564, 9.338], [8.904, 10.156, 6.113], [3.611, 9.394, 7.891], [0.962, 7.053, 6.126], [7.19, 5.152, 12.996], [0.517, 10.059, 9.349], [8.4, 9.703, 9.896], [3.912, 9.83, 14.474], [10.115, 6.399, 12.129], [0.182, 7.837, 11.58], [5.043, 7.499, 11.189], [8.875, 8.168, 7.839], [4.966, 9.235, 8.782], [0.256, 5.11, 8.158], [6.567, 6.986, 11.32], [9.892, 5.157, 11.116], [3.306, 9.262, 6.291], [2.694, 6.57, 12.483], [5.349, 10.372, 9.824], [8.444, 2.309, 6.345], [2.987, 7.537, 25.988], [1.384, 1.331, 20.377], [2.982, 2.288, 25.991], [7.393, 9.621, 16.644], [6.484, 9.977, 26.046], [9.97, 1.212, 22.261], [4.732, 2.328, 24.036], [6.765, 9.003, 19.354], [9.985, 6.166, 24.516], [4.735, 3.581, 25.62], [1.236, 8.83, 25.618], [10.004, 5.122, 19.815], [8.233, 8.83, 25.618], [9.771, 6.464, 18.022], [1.378, 7.539, 21.875], [8.212, 1.796, 16.528], [8.234, 2.33, 24.036], [1.235, 3.58, 25.619], [1.246, 2.594, 21.948], [2.985, 9.978, 26.05], [8.645, 3.992, 18.873], [1.236, 5.051, 24.23], [1.231, 2.329, 24.034], [2.985, 4.729, 26.048], [9.983, 7.534, 25.988], [8.232, 7.58, 24.034], [4.867, 10.874, 20.664], [2.83, 10.316, 20.753], [6.483, 7.537, 25.988], [9.985, 4.726, 26.042], [4.584, 7.216, 19.987], [2.987, 0.916, 24.521], [10.038, 10.688, 20.214], [6.484, 2.288, 25.991], [6.484, 6.166, 24.517], [4.936, 1.055, 17.186], [10.013, 6.694, 22.383], [8.115, 7.502, 21.982], [4.66, 2.329, 21.678], [8.234, 10.303, 24.23], [6.485, 0.917, 24.521], [9.985, 9.974, 26.042], [6.485, 4.728, 26.045], [8.2, 2.533, 21.88], [4.732, 7.578, 24.031], [3.142, 8.793, 21.952], [6.339, 8.756, 22.16], [4.156, 2.66, 19.786], [6.46, 6.281, 22.411], [4.734, 5.051, 24.231], [4.734, 8.828, 25.618], [3.222, 7.001, 17.342], [10.166, 9.138, 16.009], [8.235, 3.581, 25.619], [6.811, 10.204, 20.949], [9.168, 10.511, 17.015], [4.735, 10.301, 24.232], [2.994, 6.327, 22.336], [8.106, 7.587, 18.597], [4.775, 7.444, 21.908], [9.986, 0.916, 24.519], [1.238, 10.302, 24.232], [2.985, 6.166, 24.518], [8.234, 5.053, 24.229], [6.614, 1.174, 22.449], [8.333, 6.486, 20.25], [6.467, 3.324, 21.181], [8.152, 1.247, 20.263], [9.988, 3.732, 21.459], [9.985, 2.284, 25.991], [1.234, 7.577, 24.034], [1.297, 1.582, 15.724], [0.956, 9.238, 20.717], [6.152, 0.971, 15.056], [10.339, 1.408, 12.967], [1.86, 0.013, 13.077], [3.283, 5.154, 19.627], [6.087, 3.586, 14.864], [2.704, 1.832, 17.867], [1.136, 8.065, 17.956], [0.991, 4.142, 18.821], [8.716, 9.316, 21.298], [6.821, 7.012, 17.262], [3.391, 0.952, 11.3], [9.403, 9.26, 18.69], [2.925, 3.614, 21.784], [3.206, 7.268, 13.879], [2.848, 9.944, 18.73], [2.942, 1.129, 22.388], [4.486, 5.453, 15.906], [6.422, 2.803, 18.556], [4.795, 4.34, 17.874], [0.394, 3.625, 14.413], [8.32, 5.042, 15.332], [1.152, 6.529, 20.152], [8.299, 10.775, 11.932], [4.985, 8.824, 17.782], [8.062, 7.837, 15.05], [9.865, 3.626, 16.872], [10.352, 1.064, 18.329], [8.379, 2.912, 13.72], [2.736, 3.41, 11.163]]}, "run_times": ["melt and quench of 2 cells with the learned potential PET-MAD, 64 runs (174 atoms): 2,699 to 5,147 s each on 4 vCPUs (AMD EPYC, Intel Xeon).", "r²SCAN relaxation, 128 runs (174 atoms): 419 to 4,135 s each on 16 vCPUs (AMD EPYC, Intel Xeon).", "a step, with no result as it stopped with an error, 8 runs: 7 to 9 s each on 16 vCPUs (AMD EPYC, Intel Xeon)."]}